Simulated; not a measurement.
{"formula": "Ca2CoRu3B4", "space_group": "P-4m2", "property": "vacancy", "of": {"defect": "Co vacancy", "charge": 0}, "method": {"name": "r²SCAN supercell, relaxed in a fixed cell", "program": "dft", "known_error": "In 25 pure metals the vacancy's energy was 0.3 eV from the measured one on average and up to 1.1 eV off; no alloy or metallic compound was checked, and of magnetic compounds only two oxides, whose O vacancies were 0.3 and 0.9 eV too high."}, "notes": ["It is in a supercell of 80 atoms that repeats every 11.0 Å.", "In the compound the chemical potential of Co is at most its element's, and wherever it is lower, the vacancy costs less by as much.", "The remaining notes are on the crystal's structure and ground state.", "r²SCAN puts the magnetic metals Cr, Fe and Co too low in energy beside many of their compounds, so one that has been made can seem unstable, most of all where that element is among its competing phases."], "values": {"formation_energy_with_its_atom_put_in_its_element_eV": 2.66, "the_same_with_no_atom_moved_eV": 2.87, "element_as": "ferromagnetic fcc Co (space group Fm-3m, lower in r²SCAN than its usual form)", "change_of_net_moment_muB": 0.0}, "structure": {"cell": {"a": 3.892, "c": 9.791}, "sites": [["Ca", "2g", 0, 0.5, 0.2453], ["Co", "1a", 0, 0, 0], ["Ru", "1b", 0.5, 0.5, 0], ["Ru", "1c", 0.5, 0.5, 0.5], ["Ru", "1d", 0, 0, 0.5], ["B", "2g", 0, 0.5, 0.5699], ["B", "2g", 0, 0.5, 0.936]], "relaxed_in": "r²SCAN", "starting_structure": "a calculated one, made by putting other elements into a structure from the Materials Project or the Crystallography Open Database and relaxing it with the learned potential PET-OMat"}, "ground_state": {"method": "r²SCAN", "program": "dft", "energy_above_hull_meV_per_atom": 27, "magnetic_order": "none"}, "notes_on_the_results": {"notes": ["Relaxing moves the nearest atoms: 4 B by 0.13 Å outwards.", "A learned potential (PET-OMat) gave DFT its first guess. It also pushed the atoms around this vacancy to look for other minima, and the lowest that it reached in that way led DFT to a higher form. Also relaxed: the same site from a pushed guess, 0.89 eV higher (its largest move is B's 1.17 Å and its shortest new contact is B–B at 1.73 Å). That comparison is only on the relaxation's coarser k-points."]}, "run_times": {"this_property": ["The learned potential PET-OMat, relaxations of a supercell with a vacancy (79 atoms, 1 defect position): 42 s on 16 vCPUs (Intel Xeon).", "r²SCAN relaxation in a fixed cell, 4 runs (16 k-points): from 38 s (80 atoms, 4 steps) to 5.4 min (79 atoms, spin-polarised, 8 steps) on 16 vCPUs, summing to 8.5 min.", "r²SCAN single point, 5 runs (79 atoms): from 18 s (16 k-points) to 2.9 min (16 k-points, spin-polarised) on 16 vCPUs, summing to 8.6 min.", "r²SCAN single point, 2 runs (10 atoms): 13 s (128 k-points) and 44 s (1,176 k-points) on 4 vCPUs (Intel Xeon).", "Together these used 4.8 vCPU-hours.", "Its runs, timed or not, include those on the perfect crystal, but not any shared ones behind its element's energy."]}}